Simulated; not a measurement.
{"formula": "Ca(PF6)F", "space_group": "P-1", "property": "Seebeck coefficient against doping and temperature", "of": {"carriers": "holes"}, "method": {"name": "Boltzmann equation at a constant relaxation time, on HSE06's bands with spin–orbit coupling, as our own script fitted them to its levels and r²SCAN's", "program": "The DFT code and BoltzTraP2 26.3.1", "known_error": "In our only tests with gaps over 1 eV in r²SCAN, on three oxides and TiCoSb, whose gaps reach 2.2 eV, it fell short of all 14 measured coefficients, typically by a third."}, "notes": ["BoltzTraP2 interpolated the bands from 256 k-points that symmetry leaves distinct, and misses further points near the edges by about 1 meV.", "Each mass is that of one parabolic band with as many holes and the same conductivity or Seebeck coefficient.", "While one sign of carrier conducts, the coefficient depends on how the relaxation time changes with energy, and not on its length. The second set of values has scattering in proportion to the density of states, which in doped crystals missed measurements by more, nearly always falling short, and sometimes had the wrong sign.", "Doping only moves the Fermi level in the static crystal's bands, which is crude at 10²¹ per cm³. Phonon drag and polarons are left out, and whether the crystal can be so doped or so heated isn't calculated.", "The remaining notes are on the crystal's structure and ground state.", "The gap of a halide in r²SCAN is typically 25 to 35% too narrow, by our tests."], "caution": "Some of these results are doubtful; see the notes after them.", "structure": {"cell": {"a": 4.449, "b": 7.227, "c": 6.987, "alpha": 75.19, "beta": 85.89, "gamma": 77.79}, "sites": [["Ca", "2i", 0.2188, 0.161, 0.3294], ["P", "2i", 0.3238, 0.3138, 0.8095], ["F", "2i", 0.0755, 0.1964, 0.9332], ["F", "2i", 0.0863, 0.5197, 0.8053], ["F", "2i", 0.1819, 0.3076, 0.6035], ["F", "2i", 0.267, 0.9003, 0.5957], ["F", "2i", 0.4296, 0.5692, 0.3066], ["F", "2i", 0.4404, 0.8918, 0.1903], ["F", "2i", 0.458, 0.3138, 0.0201]], "relaxed_in": "r²SCAN", "starting_structure": "a guess, made by putting other elements into another crystal's structure, and relaxing or resizing it with learned potentials"}, "values": {"net_doping_per_cm3": [1e+18, 1e+19, 1e+20, 1e+21], "seebeck_coefficient_microvolt_per_K": {"300 K": [854, 655, 456, 252], "600 K": [860, 661, 462, 260], "900 K": [880, 681, 483, 283]}, "seebeck_coefficient_with_scattering_by_density_of_states_microvolt_per_K": {"300 K": [865, 666, 468, 263], "600 K": [873, 675, 476, 274], "900 K": [912, 714, 516, 317]}, "seebeck_coefficient_by_axis_microvolt_per_K": {"best conducting": {"300 K": [854, 656, 457, 252], "600 K": [858, 660, 461, 258], "900 K": [878, 679, 480, 280]}, "second": {"300 K": [795, 597, 398, 202], "600 K": [920, 722, 525, 340], "900 K": [973, 776, 577, 378]}, "third": {"300 K": [901, 703, 505, 311], "600 K": [948, 751, 551, 343], "900 K": [958, 760, 562, 364]}}, "conductivity_over_relaxation_time_1e18_per_ohm_m_s": {"300 K": [0.0016, 0.016, 0.16, 1.7], "600 K": [0.0014, 0.014, 0.14, 1.4], "900 K": [0.0011, 0.011, 0.11, 1.1]}, "conductivity_over_relaxation_time_by_axis_1e18_per_ohm_m_s": {"best conducting": {"300 K": [0.0047, 0.047, 0.47, 4.9], "600 K": [0.0041, 0.041, 0.41, 4.1], "900 K": [0.0033, 0.033, 0.33, 3.2]}, "second": {"300 K": [4.9e-05, 0.00049, 0.0049, 0.044], "600 K": [4.1e-05, 0.00041, 0.0041, 0.041], "900 K": [4.9e-05, 0.00049, 0.0049, 0.05]}, "third": {"300 K": [1.7e-05, 0.00017, 0.0017, 0.018], "600 K": [3.1e-05, 0.00031, 0.0031, 0.032], "900 K": [3.6e-05, 0.00036, 0.0036, 0.036]}}, "fermi_level_below_the_valence_band_top_eV": {"300 K": [-0.21, -0.15, -0.09, -0.02], "600 K": [-0.44, -0.32, -0.21, -0.08], "900 K": [-0.69, -0.52, -0.34, -0.15]}, "conductivity_mass_in_electron_masses": {"300 K": [18, 18, 18, 17], "600 K": [20, 20, 20, 20], "900 K": [25, 25, 25, 26]}, "seebeck_mass_in_electron_masses": {"300 K": [16, 16, 16, 15], "600 K": [8.5, 8.5, 8.5, 7.9], "900 K": [6.6, 6.6, 6.6, 6.4]}, "highest_power_factor_over_relaxation_time_1e10_W_per_m_K2_s": {"300 K": 11, "600 K": 9.3, "900 K": 8.7}, "doping_at_that_power_factor_per_cm3": {"300 K": 1e+21, "600 K": 1e+21, "900 K": 1e+21}, "seebeck_coefficient_at_that_power_factor_microvolt_per_K": {"300 K": 252, "600 K": 260, "900 K": 283}, "gap_of_these_bands_eV": 9.77}, "ground_state": {"method": "r²SCAN", "program": "dft", "energy_above_hull_meV_per_atom": 0, "magnetic_order": "none"}, "notes_on_the_results": {"notes": ["The holes are so heavy that they may hop rather than move in bands, which the calculation assumes.", "The bands are r²SCAN's, corrected by a fit to HSE06's own levels at 44 k-points. Near the edges the fit misses a point that is left out of it by about 2 meV, on average.", "The bands have a gap of 9.77 eV, against a gap of 8.35 eV in r²SCAN with spin–orbit coupling.", "Within 0.3 eV of their top, the valence bands have maxima at the zone-boundary point k = (0, 0, 0.5) (one valley), at the zone-boundary point k = (0, 0.5, 0.5) (one valley, 0.03 eV lower), at the zone-boundary point k = (0, 0, 0.5) (one valley, 0.19 eV lower) and at a point near k = (0.12, 0.6, 0.32) (2 valleys, 0.25 eV lower). Here k is in the reciprocal axes of the conventional cell. Valleys with a barrier of under 15 meV between them count as one.", "The values without an axis are for grains of all orientations side by side. In so low a symmetry the axes are the conductivity's principal ones, which are found anew at each doping and temperature. It can conduct under 5% as well along the second and along the third as it does at best, so the coefficient there is of little use.", "The highest power factor is sought among the dopings of 10¹⁷ to 10²¹ per cm³ that give the coefficient the carriers' own sign, and leave the Fermi level within 0.5 eV of the gap. At 300, 600 and 900 K it is still rising at one of those limits."]}, "run_times": {"this_property": ["r²SCAN+SOC single point with band energies, 5 runs (18 atoms, 45 k-points): from 7 s (bands at 14 k-points) to 70 s (bands at 87 k-points) on 16 vCPUs, summing to 2.9 min.", "Gaussian-process model of a hybrid's correction to the bands, 3 runs: 1 to 2 s each on 4 vCPUs (AMD EPYC), summing to 4 s.", "HSE06+SOC single point with band energies, 2 runs (18 atoms, 24 k-points, light settings): 47 s (bands at 12 k-points) and 81 s (bands at 18 k-points) on 16 vCPUs.", "BoltzTraP2, band interpolation and Boltzmann transport (18 atoms, 16 bands, 256 irreducible k-points): 8 s on 4 vCPUs (AMD EPYC).", "BoltzTraP2, band interpolation and search for valleys (18 atoms, 16 bands, 256 irreducible k-points): 3 s on 4 vCPUs (AMD EPYC).", "Together these used 82 vCPU-minutes."]}}